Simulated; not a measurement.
{"formula": "RbBr", "space_group": "Fm-3m", "property": "relaxed structure and ground state", "method": {"name": "BLYP", "program": "dft", "in_general": "The crystal is relaxed with density functional theory in a plane-wave PAW code, using BLYP, a GGA functional, with spin. DFT starts from a learned potential's guess (PET-MAD or PET-OMat) where that lies near the starting structure, and from the starting structure too where the guess goes far. A few collinear magnetic orders are tried wherever a moment survives, and the relaxation keeps the starting symmetry unless such an order lowers it. All this is at 0 K, for perfectly ordered crystals, without zero-point energy, spin–orbit coupling, a Hubbard U or long-range dispersion forces."}, "structure": {"cell": {"a": 7.152}, "sites": [["Rb", "4a", 0, 0, 0], ["Br", "4b", 0.5, 0.5, 0.5]], "relaxed_in": "BLYP", "starting_structure": "a measured one from the Crystallography Open Database", "before_relaxation": {"space_group": "Fm-3m", "cell": {"a": 6.877}, "sites": [["Rb", "4a", 0, 0, 0], ["Br", "4b", 0.5, 0.5, 0.5]]}}, "values": {"volume_Å3_per_atom": 45.72, "density_g_per_cm3": 3.0, "formation_energy_eV_per_atom": -1.857, "band_gap_eV": 4.03, "least_direct_gap_eV": 4.03, "magnetic_order": "none"}, "measured": ["Measured at an unlisted temperature: a = 6.877 Å (source paper unknown; COD 9009737). That cell is probably in the old kX units, and so may be 0.2% too short. The relaxed volume is 12.5% larger.", "That cell is probably in kX units, and so 0.2% too short, which makes its volume 0.6% too small."], "notes_on_the_results": {"notes": ["Relaxed RbBr: space group Fm-3m, 2 atoms in the primitive cell, 45.72 Å³ per atom, 3.00 g/cm³", "Neighbours: Rb has 6 Br at 3.58 Å [RbBr₆ octahedron]. Br has 6 Rb at 3.58 Å.", "Formation energy: −1.857 eV per atom, from bcc Rb (space group Im-3m) and solid Br₂ (space group Cmce).", "Magnetism: no moments survive from a start with parallel spins.", "Band gap (BLYP): 4.03 eV, direct, at Γ."]}, "run_times": {"this_calculation": ["BLYP single point (2 atoms, 5×5×5 k-mesh, spin-polarised): 2 s on 4 vCPUs (Intel Xeon).", "BLYP relaxation, 2 runs (2 atoms): 2 s (432 k-points, 2 steps) and 3 s (5×5×5 k-mesh, 7 steps) on 4 vCPUs (Intel Xeon).", "BLYP single point with band energies, 2 runs (2 atoms, 5×5×5 k-mesh): 1 s (bands at 29 k-points) and 2 s (bands at 2 k-points) on 4 vCPUs (Intel Xeon).", "Together these used 40 vCPU-seconds."]}}